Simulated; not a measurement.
{"defect": "a dangling bond on O, backed by one Si", "passivant": "F in place of the O", "place": "5.4 Å into the amorphous SiO₂ from interface 1, strained Si₀.₇₅Ge₀.₂₅(001) under SiO₂", "stack": "SiO₂ on strained Si₀.₇₅Ge₀.₂₅(001)", "series": ["one dangling bond's passivants (at H115, a dangling bond on O, backed by one Si) in a stack of SiO₂ on strained Si₀.₇₅Ge₀.₂₅(001), by the passivant", "F in place of the X (X is the site's own atom), at the dangling bond that H115 leaves in a stack of SiO₂ on Si(001) (model 3), and in stacks of the same bonding, by the channel's share of Ge"], "model": "The clean cell has 208 atoms and is 10.9 × 10.9 Å in the plane. It repeats 18 Å of Si₀.₇₅Ge₀.₂₅ and 12 Å of amorphous SiO₂, with no vacuum. In the plane the Si₀.₇₅Ge₀.₂₅ has r²SCAN's lattice constant of Si (a = 5.444 Å). The alloy is ordered, but its atoms that bond to the film's anions are all Si, and so are those that bear H. Its band edges are those of a 16-atom cell of another order, which in r²SCAN lay within 0.06 eV (about 10% of the gap) of the mean of six random 64-atom ones. The film is one small, fully bonded network of about 2.2 g/cm³, which stands in for the glass. The channel's atoms with one, two and three bonds to O number 2, 5 and 2 at interface 1, and 2, 5 and 0 at interface 2. The cell has the bonds of a model of SiO₂ on Si(001). That is one of 48 networks that were annealed by switching bonds under a model of springs, with six H atoms on chosen sorts of site. The learned potential PET-MAD relaxed the lowest, and r²SCAN chose among eight for a low energy, a clean gap, a small field in the channel and a usual density. The cell was aged until 47 anneals and pushes with PET-MAD proposed nothing that r²SCAN put 0.01 eV lower. r²SCAN then relaxed its atoms and its period. A real interface has many local structures, and this is only one. The disorder of so small a cell leaves a built-in field of about 0.5 V/nm in the film, in HSE06, which shifts its levels with depth. The alloy's order has two planes of pure Si and two of half Ge in turn, which a trend with depth will follow. The three planes beside interface 2 have no Ge.", "method": "Plane-wave PAW DFT in our DFT code, with waves that fade out about a cutoff of 510 eV and end at 561, the one k-point (¼, ¼, ¼) and 0.01 eV of Gaussian smearing. The meta-GGA r²SCAN and the screened hybrid HSE06 each relaxed all the atoms, at a fixed lattice. The learned potential PET-MAD, which knows no charge, relaxed 11 starts of the bare defect and 13 with the passivant, and proposed their forms. Rough neutral single points, and then the relaxed states' orbitals, suggested which charges could be stable with the Fermi level between about -1.6 and 2.5 eV on HSE06's scale below. No charge past ±4 was tried, nor past ±2 in a cell that differs from the clean one only by an O atom or an added H. r²SCAN relaxed the likeliest forms, and any that were built by rule, with the charge +1, 0 or −1 when bare and 0 with the passivant. HSE06 relaxed the lowest of them, and further starts. Each charge's lowest state was then solved again with a free spin and a search for lower electronic states. A charge counts only if it stays at the defect, and its periodic images are removed by this study's own solution of Komsa and Pasquarello's model for layered dielectrics. The single points are only of the charges that HSE06 holds. So small a cell can't show a shallow level. A layer's band edges are calculated apart, in the same functional on a k-mesh, and lined up by the potential at its inner atoms. They are the bulk material's, and lack a thin layer's confinement, though a monolayer's are those of the lone sheet. A crystal's have r²SCAN's shift from spin–orbit coupling, which nothing else has, and a glass's lie in the tails of its bands. No energy has vibrations or temperature.", "known_errors": "Against 10 measured activation energies of H₂'s reaction with dangling bonds and of the H's loss, with zero-point terms, HSE06 was 0.35 eV off on average (16% of their size). That missed our marks, but beat predicting no change between like cases. The others' mean misses were: HISS 0.36 eV (17%), r²SCAN 0.39 eV (18%). At the Si and Ge of a channel, its barriers counted from H₂ in the gas were on average 0.33 eV too low (21%), and its energies to free an H atom 0.48 eV too high (18%). Some of the measured barriers count from H₂ dissolved in the oxide, which could move that first error by 0.1 eV (6%) either way. Those are all in Si, SiGe, SiC or SiO₂, and no other material's, passivant's or step's energy was checked. r²SCAN's anharmonic X–H stretches were on average 2.6% from 12 measured ones, some of them on free surfaces. That failed our check, as it did no better between like cases than predicting no change. Against 10 measured levels of dangling bonds at Si and SiC under SiO₂, HSE06 was 0.58 eV off on average (28% of the gap). That failed our check, as it did no better between like cases than predicting no change. On Si its +1/0 levels were on average 0.31 eV too low (28%), and its 0/−1 levels 0.13 eV too high (12%). On SiC those of a C adatom over a second-layer C, which may not be the measured centre, were 2.01 eV too high (62%). Against 46 measured levels of main-group defects in bulk crystals, placed in the middle of such stacks' channels, HSE06 gave a value for 43, and was 0.13 eV off on average (7% of the gap). That missed our marks, but beat predicting no change between like cases. Against 24 measured levels of transition metals placed likewise, HSE06 was 0.18 eV off on average (13% of the gap). That passed our check. Against 9 measured levels in insulators, which are less surely assigned, HSE06 gave a value for 7, and was 0.54 eV off on average (8% of the insulator's calculated gap), mostly too low. That missed our marks, but beat predicting no change between like cases. Against 36 measured valence offsets at insulators, HSE06 was 0.73 eV off on average (36% of their size), mostly too low. That missed our marks, but beat predicting no change between like cases. HSE06's isotropic hyperfine couplings were a median of 22% from 9 measured ones. That missed our marks, but beat predicting no change between like cases. A 4×4 k-mesh moved r²SCAN's formation energies of seven defects by up to 0.03 eV (about 1%) in a stack on Si that is 12 Å wide, and a Si vacancy's by 0.18 eV (about 5%) in one of 11 Å. The search for forms had one round unless the method says two, and it can miss a lower one, above all in a glass. After one round, a harder search put some charge over 0.1 eV lower in r²SCAN in 18 of 70 random defects, by 0.55 eV on average (19% of those formation energies) and up to 1.3. After two, a third round did so in 8 of 50 others, by 0.47 eV on average (23% of those formation energies) and up to 1.0. A state with fewer than two unpaired electrons had our DFT code's light search for lower electronic states, and its standard one lowered none of 180 such states. In 139 defects, VASP's r²SCAN levels on the same structures differed by 0.02 eV on average (0.8% of the first layer's HSE06 gap). In 73 cases drawn at random, a wider search from another seed found a passivated form over 0.1 eV lower in r²SCAN for 21, by up to 3.44 eV (74% of its binding energy). In 69 cases, VASP's r²SCAN binding energy on the same structures differed by 0.03 eV on average (0.5%).", "notes": ["Bare: In HSE06 charge 0 has a partly filled orbital.", "Bare: The defect may have further levels in its own layer's wider gap, since a charge whose orbital lies in the bands of Si₀.₇₅Ge₀.₂₅ can't be kept on it here.", "Bare: At a level outside the gap of Si₀.₇₅Ge₀.₂₅, one of the two charges would in time give its carrier to those bands. It stays at the defect here, since this thin cell's gap is wider or its own atoms hold it.", "With the passivant: No other charge was run, as no form had an orbital at the defect that could take one in that range. This cell can't show a shallow level.", "With the passivant: The defect may have further levels in its own layer's wider gap, since a charge whose orbital lies in the bands of Si₀.₇₅Ge₀.₂₅ can't be kept on it here.", "Bare: In a separate study, in a cell of twice the area, charge 0 didn't stay at the defect or gave no result, so it may be bound only by the small cell."], "conventions": "Edges, levels and orbitals count from each functional's own valence edge of Si₀.₇₅Ge₀.₂₅, where that layer comes nearest to the bare defect. A built-in field makes that edge vary with depth, which moves any energy that changes the charge. A binding energy is what it takes to remove the passivant, and a reaction energy is negative where passivation gives energy off. An energy at an edge or at mid-gap has the Fermi level there in Si₀.₇₅Ge₀.₂₅, and each defect in its lowest held charge. Atoms keep their numbers in the clean stack, added ones follow those, and z runs across the layers. Each near atom is at its periodic image nearest the defect, so a bond may cross the cell's edge. An IAO charge is an atom's charge in our DFT code's intrinsic atomic orbitals.", "band_edges_eV": {"HSE06": {"Si₀.₇₅Ge₀.₂₅": {"valence": 0.0, "conduction": 0.91}, "amorphous SiO₂": {"valence": -4.06, "conduction": 3.41}}, "HISS": {"Si₀.₇₅Ge₀.₂₅": {"valence": 0.0, "conduction": 1.17}, "amorphous SiO₂": {"valence": -4.58, "conduction": 3.96}}, "TASK": {"Si₀.₇₅Ge₀.₂₅": {"valence": 0.0, "conduction": 0.84}, "amorphous SiO₂": {"valence": -3.86, "conduction": 4.63}}, "r²SCAN": {"Si₀.₇₅Ge₀.₂₅": {"valence": 0.0, "conduction": 0.57}, "amorphous SiO₂": {"valence": -3.45, "conduction": 2.91}}, "G₀W₀ from HSE06, in the bulk crystal, on HSE06's scale, with no like correction to the defect's levels": {"known_error": "G₀W₀'s edges aren't shown to be better than the hybrids'. It has no vertex terms or vibrations, its gap of Si is 1.41 eV, or 26% over the 1.12 measured at room temperature, and a start from r²SCAN made seven crystals' gaps 6 to 15% narrower.", "Si₀.₇₅Ge₀.₂₅": {"valence": -0.55, "conduction": 0.63}}}, "reaction_energy_at_mid-gap_eV": {"exchanging atoms with F₂ molecules and O₂ molecules": {"HSE06": -2.98, "HISS": -3.15, "r²SCAN": -2.81}}, "effect on the gap of Si₀.₇₅Ge₀.₂₅": {"bare, it has the charge −1 across the gap, as a fixed charge or an ionised acceptor; with the passivant, it is neutral across the gap": ["HSE06", "HISS", "r²SCAN"]}, "lowest_held_charges_as_the_Fermi_level_rises_through_that_gap": {"bare": {"HSE06": ["−1"], "HISS": ["−1"], "TASK": ["−1"], "r²SCAN": ["−1"]}, "passivated": {"HSE06": ["0"], "HISS": ["0"], "r²SCAN": ["0"]}}, "charge_transition_levels_eV": {"bare": {"0/−1": {"HSE06": -0.41}}, "passivated": "No deep level was found."}, "agreement_of_the_functionals": {"all_give_the_reaction_with_the_elements_one_sign": true, "all_give_one_effect_on_the_gap": true}, "bare_at_mid-gap_in_HSE06": [{"charge": "−1", "net_spin_moment_mu_B": 0, "atoms": [{"atom": "O114", "bonds_angstrom": {"Si124": 1.532}, "iao_charge": -1.06, "iao_charge_in_the_clean_stack": -0.86}], "largest_move_of_a_host_atom_angstrom": {"within 5 Å": 0.26, "beyond": 0.18}, "localised_orbitals": [{"eV": -1.96, "spin": "both", "filling": 1.0, "share_on_the_near_atoms": 0.74, "largest_shares": {"O114": 0.54}}, {"eV": -0.4, "spin": "both", "filling": 1.0, "share_on_the_near_atoms": 0.99, "largest_shares": {"O114": 0.84}}, {"eV": -0.38, "spin": "both", "filling": 1.0, "share_on_the_near_atoms": 0.99, "largest_shares": {"O114": 0.83}}], "included_correction_for_periodic_images_eV": 0.17}], "passivated_in_HSE06": [{"charge": "0", "net_spin_moment_mu_B": 0, "atoms": [{"atom": "F209", "bonds_angstrom": {"Si124": 1.577}, "iao_charge": -0.55}], "new_bonds_angstrom": {"Si124–F209": 1.58}, "largest_move_of_a_host_atom_angstrom": {"within 5 Å": 0.13, "beyond": 0.05}, "included_correction_for_periodic_images_eV": 0.0, "near_atoms_angstrom": {"F209": [0.0, 0.0, 0.0], "Si124": [0.12, 0.45, -1.51], "O177": [-1.05, -0.31, -2.29], "O157": [1.56, 0.04, -2.07], "O166": [-0.11, 2.05, -1.62], "O148": [1.08, 1.42, 2.31], "O168": [1.81, 2.36, 0.04], "O162": [-0.91, -0.2, 3.07], "Si126": [0.66, 3.17, -0.73], "Si119": [2.25, 2.23, 1.58], "O158": [3.54, -0.38, -0.34], "Si127": [3.04, -0.57, -1.86], "Si142": [0.36, 0.68, 3.53], "Si138": [-1.67, -1.65, -2.93], "O147": [-0.33, 3.81, 0.36], "O192": [-1.0, -3.01, -2.35], "O180": [3.65, 1.44, 1.58]}}], "run_times": ["r²SCAN relaxation in our DFT code, 6 runs (207 to 208 atoms): 37 to 159 s each on 16 vCPUs (AMD EPYC).", "search of the defect's forms with the learned potential PET-MAD, 2 runs (207 atoms): 107 to 178 s each on 16 vCPUs (AMD EPYC, Intel Xeon).", "r²SCAN single point with a search for lower states in our DFT code, 2 runs (207 to 208 atoms): 97 to 105 s each on 16 vCPUs (AMD EPYC).", "r²SCAN rough single points on the proposed forms in our DFT code, 2 runs (207 atoms): 42 to 61 s each on 16 vCPUs (AMD EPYC).", "HSE06 relaxation in our DFT code, 2 runs (207 to 208 atoms): 203 to 221 s each on 16 vCPUs (AMD EPYC).", "HSE06 single point with a search for lower states in our DFT code, 2 runs (207 to 208 atoms): 29 to 34 s each on one H100.", "HSE06 relaxation in our DFT code, 3 runs (207 atoms): 28 to 96 s each on one H200.", "HSE06 single point with a search for lower states in our DFT code, 2 runs (207 atoms): 35 to 77 s each on one H200.", "HISS single point with a search for lower states in our DFT code, 3 runs (207 to 208 atoms): 58 to 237 s each on one H200.", "TASK single point with a search for lower states in our DFT code, 3 runs (207 to 208 atoms): 85 to 156 s each on 16 vCPUs (AMD EPYC).", "r²SCAN relaxation in our DFT code (207 atoms): 10 s on one H100.", "r²SCAN single point with a search for lower states in our DFT code (207 atoms): 11 s on one H100.", "HSE06 relaxation in our DFT code (207 atoms): 13 s on one H100.", "HISS single point with a search for lower states in our DFT code (207 atoms): 44 s on one H100."]}